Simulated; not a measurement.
{"formula": "VRh2Pt", "space_group": "P4/mmm", "property": "electric field gradients and quadrupole couplings", "method": {"name": "r²SCAN", "program": "dft", "known_error": "These runs use the DFT code's usual PAW data, as the ground state did."}, "notes": ["The gradients are for atoms at rest. Vzz is the tensor's principal value of largest size. A coupling is the size of eQVzz/h, for the isotope's tabulated quadrupole moment Q (Stone, IAEA, INDC(NDS)-0833, 2021).", "Spin–orbit coupling is left out, which can move the gradients at and beside Pt. In our tests it moved some heavy elements' by next to nothing, and Bi's in Bi₂Se₃ by over half.", "We haven't compared a gradient at Pt with measurement, so the known error doesn't cover it.", "The gradients are those of the magnetic state, whose order, uneven filling of the orbitals or slight distortion can give a site a gradient or an asymmetry that the structure's symmetry forbids. Where it makes a site's atoms differ, the largest is given. An NQR line leaves out the hyperfine field of that order, which would split it.", "The remaining notes are on the crystal's structure and ground state.", "r²SCAN can give a metal moments that are too large, or that the real one lacks, and can choose the wrong order."], "caution": "Some of these results are doubtful; see the notes after them.", "values": {"sites": {"V": {"Vzz_1e21_V_per_m2": 0.12, "asymmetry": 0.0, "isotope": "51V", "quadrupole_coupling_size_MHz": 0.156, "highest_NQR_line_MHz": 0.033}, "Rh": {"Vzz_1e21_V_per_m2": -2.39, "asymmetry": 0.28}, "Pt": {"Vzz_1e21_V_per_m2": -4.64, "asymmetry": 0.0, "Vzz_axis": "along c"}}}, "structure": {"cell": {"a": 3.834, "c": 3.771}, "sites": [["V", "1a", 0, 0, 0], ["Rh", "2e", 0, 0.5, 0.5], ["Pt", "1c", 0.5, 0.5, 0]], "relaxed_in": "r²SCAN", "starting_structure": "a calculated one from the Alexandria database"}, "ground_state": {"method": "r²SCAN", "program": "dft", "energy_above_hull_meV_per_atom": 0, "magnetic_order": "antiferromagnetic"}, "notes_on_the_results": {"notes": ["By Löwdin's projections in the DFT code, Pt's d orbitals hold 8.84 electrons, and dxy + dx²−y² − (dxz + dyz)/2 − dz² is +0.01, with z along the axis of Vzz. These counts move charge from anions to cations, so they compare only between sites with like neighbours, and to about 0.03 electron. A positive imbalance makes Vzz more positive, but uneven p orbitals, which aren't counted, often outweigh it.", "The gradient at Pt is what is left of large parts that cancel.", "At V and Rh, a coarser mesh of k-points may change the gradient by up to a quarter, or by 0.04 × 10²¹ V/m² where it is small."]}, "run_times": {"this_property": ["r²SCAN single point with electric field gradients (8 atoms, 15×15×15 k-mesh, spin-polarised): 76 s on 16 vCPUs (Intel Xeon).", "r²SCAN single point with electric field gradients on a coarser k-mesh as a check (8 atoms, 12×12×12 k-mesh, spin-polarised): 1.8 min on 4 vCPUs (Intel Xeon).", "r²SCAN single point (8 atoms, 2,025 k-points, spin-polarised): 39 s on 16 vCPUs (AMD EPYC).", "Together these used 38 vCPU-minutes."]}}